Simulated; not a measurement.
{"formula": "SrPd3AgIn", "space_group": "P-6m2", "property": "orbital make-up of the electronic states", "method": {"name": "r²SCAN, with Löwdin's projections of the states", "program": "our DFT code", "known_error": "In our tests on 61 crystals, our DFT code and VASP agreed within 0.05 eV on a centre and 1 point on a share nine times in ten, but another choice of orbitals often changes a share by 10 to 60% of itself, and typically moves a centre by 0.1 eV, or by 0.3 for an early metal's d and 0.7 for a metal's p."}, "notes": ["Our DFT code projects the states on free atoms' orbitals, made orthogonal by Löwdin's method, and our own script averages over energy, so counts and shares are approximate.", "A shell's centre is the mean energy of the middle 80% of its filled states, over all its element's atoms, and its marks are the means around their 10% and 90% points. Its count includes its share of the bonds, so a formally empty shell has one too.", "Energies are from the Fermi level, and states are counted down to −12 eV, or −17 for In 5s and In 5p. A shell may have gaps between its marks, so its centre is a mean and needn't be a level. Weight in a distant band can pull a mark far out, and the centre too.", "Densities of states are of both spins, and are converged to about 5%, except beside narrow peaks and in dips. Those at the Fermi level are averaged over about 0.1 eV, so beside a steep edge they take in its tail.", "The rest of the states lies in shells that aren't named, such as most elements' outer s, or in no orbital, as between the atoms. Most metals' empty p shells aren't projected on, so their neighbours' counts and shares take in part of that weight.", "The empty d shell of Sr is projected on for the shares, and not for the counts.", "The d shell of Sr is wide enough to take in part of the neighbours' states, so its weight at the Fermi level can be too high.", "These states are calculated without spin–orbit coupling, which would split In 5p."], "structure": {"cell": {"a": 5.747, "c": 4.291}, "sites": [["Sr", "1a", 0, 0, 0], ["Pd", "3k", 0.4995, 0.5005, 0.5], ["Ag", "1c", "1/3", "2/3", 0], ["In", "1e", "2/3", "1/3", 0]], "relaxed_in": "r²SCAN", "starting_structure": "a calculated one from the Open Quantum Materials Database"}, "values": {"filled_shells": {"Pd 4d": {"electrons_per_atom": 9.5, "centre_eV": -2.6, "lower_mark_eV": -4.3, "upper_mark_eV": -1.4}, "Ag 4d": {"electrons_per_atom": 9.8, "centre_eV": -4.89, "lower_mark_eV": -5.5, "upper_mark_eV": -2.7}, "In 5s": {"electrons_per_atom": 1.3, "centre_eV": -5.91, "lower_mark_eV": -7.5, "upper_mark_eV": -1.1}, "In 5p": {"electrons_per_atom": 2.2, "centre_eV": -3.08, "lower_mark_eV": -5.2, "upper_mark_eV": -0.5}}, "states_at_the_fermi_level_per_eV_per_atom": 0.33, "mean_states_per_eV_per_atom_in_ranges_from_the_fermi_level": {"−1.5 to 0 eV": 0.5, "−0.3 to 0 eV": 0.32, "0 to 0.3 eV": 0.37, "0 to 1.5 eV": 0.39}, "shares_at_the_fermi_level_percent": {"Pd 4d": 26, "In 5p": 25, "Sr 4d": 14, "In 5s": 4, "Ag 4d": 3, "the rest": 29}, "states_at_the_fermi_level_per_eV_per_atom_of_its_element": {"Sr 4d": 0.27, "Pd 4d": 0.18, "Ag 4d": 0.051, "In 5s": 0.074, "In 5p": 0.5}}, "ground_state": {"method": "r²SCAN", "program": "our DFT code", "energy_above_hull_meV_per_atom": 32, "magnetic_order": "none"}, "notes_on_the_results": {"notes": ["Within 1.5 eV of the Fermi level the density of states, per eV and atom and averaged over about 0.1 eV, is highest (1.65) at the lower end of that range. Within 1.5 eV of the Fermi level it is lowest (0.28) at +0.85 eV."]}, "run_times": {"this_property": ["Our DFT code, r²SCAN single point with density of states, 2 runs (6 atoms, 392 k-points, 2,535-point k-mesh for the density of states): 35 to 36 s each on 4 vCPUs (AMD EPYC).", "Of these, the runs added for the analysis of the shells (methods run: r²SCAN) used 2.3 vCPU-minutes.", "Of these, the runs added for the analysis of the Fermi level (methods run: r²SCAN) used 2.4 vCPU-minutes.", "A calculation may also rest on runs that weren't added for it."]}}